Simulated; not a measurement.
{"formula": "BaCu2Ge2O7", "space_group": "Pnma", "property": "refractive index and optical absorption", "method": {"name": "r²SCAN by independent particles, moved to HSE06's gap, without excitons, local fields, phonons or spin–orbit coupling", "program": "dft", "known_error": "We have no test on magnets, and in our tests on 54 other crystals with direct gaps over 1.2 eV, it missed the refractive index measured below the gap by 3% on average."}, "notes": ["The onsets share the error of HSE06's gap. In our tests on nine magnetic oxides of copper, HSE06's gap was always wider than the measured one, by 1.4 eV on average.", "Coordinates of k are in the reciprocal axes of the conventional cell.", "The remaining notes are on the crystal's structure and ground state.", "r²SCAN can choose the wrong magnetic order, or give one to a crystal that really has none."], "caution": "Some of these results are doubtful; see the notes after them.", "values": {"refractive_index_at_long_wavelengths": 1.83, "electronic_permittivity": 3.34, "refractive_index_at_589_nm": 1.87, "refractive_index_at_589_nm_by_polarisation": {"along a": 1.78, "along b": 1.84, "along c": 1.98}, "birefringence_at_long_wavelengths": 0.155, "birefringence_at_589_nm": 0.196, "abbe_number": 27, "onset_of_direct_absorption_at_1_per_μm_eV": 4.12, "onset_above_band_gap_eV": 0.01, "onset_of_direct_absorption_at_10_per_μm_eV": 4.14, "direct_absorption_at_589_nm_per_μm": 0, "efficiency_of_an_ideal_solar_cell_0.5_μm_thick_by_direct_absorption_percent": 0.0}, "structure": {"cell": {"a": 7.059, "b": 13.359, "c": 7.07}, "sites": [["Ba", "4c", 0.0198, 0.25, 0.0494], ["Cu", "8d", 0.2178, 0.5047, 0.7946], ["Ge", "8d", 0.0093, 0.1301, 0.5252], ["O", "4c", 0.3978, 0.25, 0.9984], ["O", "8d", 0.0791, 0.1164, 0.7596], ["O", "8d", 0.1779, 0.5469, 0.533], ["O", "8d", 0.1872, 0.1348, 0.3528]], "relaxed_in": "r²SCAN", "starting_structure": "a measured one from the Crystallography Open Database"}, "ground_state": {"method": "r²SCAN", "program": "dft", "energy_above_hull_meV_per_atom": 1, "magnetic_order": "antiferromagnetic"}, "notes_on_the_results": {"notes": ["Every transition is moved up by 2.41 eV, which makes the least direct gap 4.12 eV, as in HSE06. That is also its band gap, to within 0.02 eV.", "The transition across r²SCAN's least direct gap, at a point near k = (0.17, 0.25, 0.5), is weak: its Kane energy 2|p|²/m is 0.06 eV, as a mean over polarisations (0.00 along a, 0.01 along b and 0.17 along c). Several states lie at each end, and the Kane energy is summed over those at one end. No transition at that point up to 3.0 eV higher has a mean Kane energy of 1 eV. But absorption is strong just above that gap, so the transition across the least direct gap doesn't describe the edge.", "The polarisations' onsets lie close together: their spread, from where one reaches 1 per μm to where all do, is 0.08 eV.", "Up to 11 eV, the mean ε₂, smoothed, has peaks of 3.6 at 4.3 eV, 0.42 at 5.0 eV and 2.0 at 6.7 eV.", "The shift exceeds the gap that it corrects, so the strength of the absorption near the edge is uncertain. Where that absorption is strong, the index is uncertain too, even at long wavelengths. In a magnet one shift for all transitions is crude, and those within an ion's own shell, which colour many such crystals, are missing.", "The remaining notes are on the crystal's structure and ground state.", "Without a U, the gap in r²SCAN of a compound with moments on an open d shell can be several times too narrow."]}, "run_times": {"this_property": ["HSE06 single point with band energies (48 atoms, 8 k-points, bands at 6 k-points, spin-polarised): 2.1 min on 32 vCPUs (AMD EPYC).", "r²SCAN single point with independent-particle optics, 2 runs (48 atoms, 64 k-points, spin-polarised): 4.4 min (1 k-point for the optics, 88 empty bands) and 68 min (163 empty bands) on 16 vCPUs (AMD EPYC).", "Together these used 20 vCPU-hours."]}}